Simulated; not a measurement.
{"material": "amorphous Si₃N₄", "defect": "interstitial Na", "method": "These results are calculated by density functional theory, in the hybrid HSE06 unless a key names another functional. The film is modelled by 6 periodic cells, with no surface, which were chosen from 32 for a low energy, a wide gap and few dangling bonds. First learned NEP potentials quenched them from the melt at about 20 K/ps and a chosen density, with springs against gas molecules, and the learned PET-MAD-S 1.6 annealed those. r²SCAN then aged each by keeping whichever of over 100 local disturbances lowered it, and r²SCAN+rVV10 relaxed it to zero stress. Plain r²SCAN then relaxed its atoms once more. Each site is a random hollow of a cell. The film only relaxes about the defect, and isn't melted or annealed with it, so an impurity that was there during growth may be bonded otherwise. The search can move the defect by a bond or more, and to another place at each charge. Our plane-wave PAW DFT code relaxed each charge at fixed volume and spin, first in r²SCAN (500 eV) from distorted starts and from the neighbouring charges' structures, and then in HSE06 (450 eV) from the best of those, at Γ. Spin–orbit coupling and zero-point motion are left out. Charged cells have Kumagai and Oba's correction, and vertical levels that of Gake et al., both in our own code, with the film's dielectric constants from perturbation theory in r²SCAN, at Γ in one to three of its cells.", "known_error": "In our tests, mostly on vacancies, H and main-group guests in oxides and nitrides, a site's thermodynamic level in HSE06 moved by 0.05 eV in VASP at the same structures (root mean square), by 0.2 in a cell four times as large, and by 0.2 with 60% more starts, which moved a mean of six sites by 0.1. Most hardly moved, and a few by 1 eV or more. Those starts moved HSE06's vertical levels by 0.4 eV, and formation energies in both HSE06 and r²SCAN by 0.2, apart from two sites in Si₃N₄. Where we compared them, HSE06's gaps of such cells lay from about 1.5 eV under measured ones (SiO₂ and AlN) to about 1 over (Nb₂O₅), so whether a level near an edge is in a real film's gap isn't settled.", "check_against_measurements": "We found no measured level of an identified defect in an amorphous nitride. In HSE06, eleven vertical levels in amorphous oxides were 0.9 eV from measured absorption, photoemission and detrapping energies (root mean square), which misses our bar of 0.6, though an absorption also has the attraction that these leave out. The error in a change was 1.2 eV, against 2.1 for predicting none. HSE06's thermodynamic levels in two silicate glasses failed against redox potentials in melts: under 80% of pairs were in order, and changes were worse than predicting none. A melt compensates each charge and these cells don't, and the errors follow the defect's charge, by about 1 eV for each unit.", "definitions": "A level is the Fermi level at which two relaxed charges are equal in energy, whatever barrier lies between them. A vertical level keeps the atoms of its first charge, and has no attraction between electron and hole. Each method's edges are its own highest filled and lowest empty levels of the same cell with nothing added. They can be tail states, and they and the film's own traps can lie on the miscoordinated atoms that a fast quench leaves. U is the level at which a charge gains an electron less that at which it loses one. It is given only at sites where every carrier is on or beside the defect, and the spin on the Na changes in both steps with no bond between anions made or broken, so its mean needn't be the difference of the mean levels. A carrier counts as spread if under about half of it lies in a sphere of 15 atoms' volume. So small a cell can't hold a shallow, hydrogen-like state. A state with no unpaired electron is spin-restricted. Each method has its own state of each charge, which is the lowest that it found, except that one with a spread carrier has to be 0.7 eV lower to count, and one with a carrier trapped elsewhere 0.5 eV. Charges that weren't tried can be lower, as the film itself can trap further carriers. A bond is any contact within 0.45 Å of the covalent radii's sum that no third atom bridges at over 80°. Formation energies have the Fermi level at the method's own valence edge, and exchange atoms with bcc Na. They leave out what the glass itself gained, where undoing the defect shows a gain. If the Na held all the change, its formal valence would be the charge.", "charges_tried": ["+1", "0"], "sites": 6, "levels": [{"charges": "+1/0", "above_valence_edge_in_hse06_ev": {"mean": 2.84, "standard_deviation": 0.28, "sites": 6}, "below_conduction_edge_in_hse06_ev": {"mean": 1.37, "standard_deviation": 0.22, "sites": 6}, "above_valence_edge_by_site_in_hse06_ev": [2.94, 3.17, 3.11, 2.48, 2.61, 2.74], "above_valence_edge_where_all_carriers_are_on_or_beside_the_defect_in_hse06_ev": {"mean": 3.11, "sites": 1}, "above_valence_edge_in_r2scan_ev": {"mean": 2.12, "standard_deviation": 0.26, "sites": 6}, "notes_on_hse06": ["At 5 of the 6 sites a carrier lies mainly on the film's atoms beyond the defect's first neighbours at charge 0, in a trap that the film has anyway or that the defect made.", "At 1 of the 6 sites the spin changes on the atoms beside the Na, and hardly on the Na itself."]}], "vertical_levels": [{"from_charge": "0", "to_charge": "+1", "above_valence_edge_in_hse06_ev": {"mean": 1.33, "sites": 1}, "below_conduction_edge_in_hse06_ev": {"mean": 2.85, "sites": 1}, "above_valence_edge_by_site_in_hse06_ev": [null, null, 1.33, null, null, null], "notes_on_hse06": ["At 5 of the 6 sites there is no value, as a carrier lay away from the defect, the orbital nearest the gap wasn't the defect's, the changed state wasn't found on it, or a calculation failed. The mean leaves such sites out."]}], "states_in_hse06": [{"charge": "+1", "sites_where_it_is_the_lowest_of_the_charges_tried_somewhere_in_the_gap": 6, "sites_by_unpaired_electrons": {"0": 6}, "bonds_of_the_added_Na": {"N": {"mean_number": 5.3, "mean_length_angstrom": 2.44}, "Si": {"mean_number": 0.2, "mean_length_angstrom": 3.01}}, "formation_energy_in_r2scan_ev": {"mean": -1.6, "standard_deviation": 1.01, "sites": 6}}, {"charge": "0", "sites_by_where_its_carriers_lie": {"some trapped elsewhere in the film": 5, "on or beside the defect": 1}, "sites_where_it_is_the_lowest_of_the_charges_tried_somewhere_in_the_gap": 6, "sites_by_unpaired_electrons": {"1": 6}, "sites_by_element_with_most_spin": {"Si": 6}, "the_guests_spin_and_bonds_are_of": "the 1 of these sites with no carrier elsewhere", "spin_on_the_added_Na_where_the_state_has_unpaired_electrons": {"mean": 0.06, "sites": 1}, "bonds_of_the_added_Na": {"N": {"mean_number": 5.0, "mean_length_angstrom": 2.38}}, "formation_energy_in_r2scan_ev": {"mean": 0.51, "standard_deviation": 1.08, "sites": 6}}], "film": {"cells": 6, "atoms_in_a_cell": {"N": 64, "Si": 48}, "atoms_of_all_its_cells_by_number_of_bonds_in_r2scan": {"N": {"2": 9, "3": 355, "4": 20}, "Si": {"4": 277, "5": 11}}, "density_in_r2scan_rvv10_g_per_cm3": 3.07, "static_dielectric_constant_in_r2scan": 8.51, "electronic_dielectric_constant_in_r2scan": 4.21, "gap_in_hse06_ev": 4.21, "gap_in_r2scan_ev": 3.29, "cells_found_to_trap_one_hole_stably_with_nothing_added_in_hse06": "6 of 6", "level_of_that_hole_above_valence_edge_in_hse06_ev": {"mean": 0.37, "standard_deviation": 0.08, "sites": 6}, "cells_found_to_trap_one_electron_stably_with_nothing_added_in_hse06": "6 of 6", "level_of_that_electron_above_valence_edge_in_hse06_ev": {"mean": 3.05, "standard_deviation": 0.23, "sites": 6}}, "run_times": ["a batch of r²SCAN relaxations in our DFT code, 50 runs (112 to 113 atoms): 10 to 575 s each on 16 vCPUs (AMD EPYC).", "a batch of HSE06 relaxations in our DFT code, 24 runs (112 to 113 atoms): 21 to 210 s each on 16 vCPUs (AMD EPYC).", "a batch of HSE06 single points in our DFT code (113 atoms): 20 s on 16 vCPUs (AMD EPYC)."]}